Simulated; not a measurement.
{"formula": "KNb3O6(SeO3)2", "space_group": "Pbcm", "property": "Bader charges", "method": {"name": "r²SCAN, with Bader's analysis of the density", "program": "our DFT code", "known_error": "In our tests on over 100 crystals, our DFT code's and VASP's mean charges of an element differed by 0.01 e in the median, and by about 0.3 e at most, in perchlorates, where our DFT code's match a calculation with all the electrons."}, "notes": ["Sites are numbered by element in the order of the structure's list, and are given only where an element's atoms differ by 0.05 e or more.", "A Bader charge is not an oxidation state: in a salt it's usually smaller, and in an alloy it also counts how the atoms share the space.", "Our own script averages the atoms' charges, and gives any maximum of the density on a bond between two like atoms of a non-metal or metalloid to those atoms.", "The remaining notes are on the crystal's structure and ground state.", "The gap in r²SCAN is typically 20 to 30% too narrow, by our tests."], "structure": {"cell": {"a": 3.981, "b": 14.912, "c": 17.287}, "sites": [["K", "4d", 0.2071, 0.0685, 0.25], ["Nb", "4d", 0.2631, 0.7894, 0.25], ["Nb", "8e", 0.2584, 0.6482, 0.0669], ["Se", "8e", 0.4104, 0.0817, 0.6013], ["O", "4c", 0.6859, 0.25, 0], ["O", "4d", 0.1904, 0.2977, 0.25], ["O", "8e", 0.1916, 0.1419, 0.0675], ["O", "8e", 0.3037, 0.5669, 0.5289], ["O", "8e", 0.3071, 0.6039, 0.673], ["O", "8e", 0.3134, 0.7034, 0.168], ["O", "8e", 0.3204, 0.5259, 0.128]], "relaxed_in": "r²SCAN", "starting_structure": "a calculated one from the Materials Project"}, "values": {"mean_charges_e": {"K": 0.9, "Nb": 2.9, "Se": 2.16, "O": -1.16}, "charges_of_unlike_sites_e": {"O1": -1.17, "O2": -1.14, "O3": -1.12, "O4": -1.14, "O5": -1.17, "O6": -1.19, "O7": -1.18}, "mean_basin_volumes_Å3": {"K": 20.1, "Nb": 9.3, "Se": 15.0, "O": 14.9}}, "ground_state": {"method": "r²SCAN", "program": "our DFT code", "energy_above_hull_meV_per_atom": 0, "magnetic_order": "none"}, "run_times": {"this_property": ["Our DFT code, r²SCAN single point with Bader charges (72 atoms, 60 k-points): 52 s on 16 vCPUs (AMD EPYC)."]}}